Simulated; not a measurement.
{"formula": "VWCoIr", "space_group": "Pmmm", "property": "magnetic moments under pressure", "method": {"name": "r²SCAN, from cells of slightly less and more volume with the shape and atoms relaxed, at 0 K", "program": "dft", "known_error": "In our tests of r²SCAN on three strongly magnetic metals, the net moment's fall with pressure was within 12% of the measured one in two of them, but three times too small in YFe₂, and in 29 crystals whose d ln m/d ln V was 1 or more, another meta-GGA found no magnetic order in half, and typically differed by a factor of two in the rest."}, "notes": ["The values leave out spin–orbit coupling.", "The remaining notes are on the crystal's structure and ground state.", "r²SCAN puts the magnetic metals Cr, Fe and Co too low in energy beside many of their compounds, so one that has been made can seem unstable, most of all where that element is among its competing phases.", "r²SCAN can give a metal moments that are too large, or that the real one lacks, and can choose the wrong order."], "values": {"log_moment_slope_with_log_volume": 4.94, "hydrostatic_bulk_modulus_GPa": 271}, "structure": {"cell": {"a": 3.716, "b": 3.739, "c": 3.844}, "sites": [["V", "1a", 0, 0, 0], ["W", "1d", 0.5, 0, 0.5], ["Co", "1g", 0, 0.5, 0.5], ["Ir", "1f", 0.5, 0.5, 0]], "relaxed_in": "r²SCAN", "starting_structure": "a calculated one from the Alexandria database"}, "ground_state": {"method": "r²SCAN", "program": "dft", "energy_above_hull_meV_per_atom": 117, "magnetic_order": "antiferromagnetic"}, "notes_on_the_results": {"notes": ["With 2% less and more volume (steps of 0.02 in ln V), and the shape and atoms relaxed, in the same magnetic order, the pressure changes by +5.68 and −5.15 GPa, which is a bulk modulus of 271 GPa. Each 1% of volume changes a by 0.46%, b by 0.25% and c by 0.29%.", "The integral of the spin density's size, which is 0.34 μB per atom, changes by −9.97% when squeezed and by +9.78% when stretched, so d ln m/d ln V is 4.94."]}, "run_times": {"this_property": ["r²SCAN relaxation in a fixed cell, 6 runs (8 atoms, 800 k-points, spin-polarised, 1 step): 17 to 39 s each on 16 vCPUs, summing to 2.6 min."]}}